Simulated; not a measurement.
{"step": "HfHNF* → HfHF* + N*", "face": "HfN(100)", "about": "Part of a network of reactions for the thermal atomic layer deposition of HfN on itself. The slab was cut from the crystal at rev-vdW-DF2's lattice (a = 4.529 Å), and is 6.9 Å thick, with its lowest 50% of atoms held and Hf and N outermost. In rev-vdW-DF2 it had the lowest surface energy of 6 endings with the film's own formula, of 6 low-index faces that aren't polar, each in its smallest cell. In rev-vdW-DF2's tests of this slab with Cl, CO and an adatom, a finer k-mesh than the energies' moved an energy of adsorption by up to 0.02 eV (1.1%), a wider cell (where the site was the same) by 0.01 eV (0.6%), and more held layers by 0.07 eV (3.0%), where the percentages are of those energies' mean size. Its low work function can bring the program's warning of density in the vacuum, but 7.5 Å more vacuum moved the energies of NH₃, NH₂ and Br by at most 0.001 eV (0.1% of their binding). Vibrations are taken on a rigid slab, so by the reduced mass the stretch of a bond to one of its N, other than H's, can be a quarter or more too low.", "method": "Plane-wave PAW DFT in our DFT code. rev-vdW-DF2 made the structures and vibrations, from starts that learned potentials proposed, and r²SCAN+rVV10, optB88-vdW and RPBE are single points on those structures. optB88-vdW is close kin to rev-vdW-DF2, so their agreement shows little, and RPBE has no dispersion, so it binds large fragments too weakly. A star marks what is adsorbed. Each fragment is alone in its cell on a clean face, where a film that grows is crowded and rough. Energies are electronic, with no zero-point energy unless they say so. The slab is Hf40N40, with its lowest 40 atoms held, in a cell of 1.03 nm² by 25 Å, with a dipole correction. Its k-mesh is 2×2 shifted for structures and 3×3 for energies, which are extrapolated from a Gaussian smearing of 0.2 eV. Each energy had a search for lower electronic states. rev-vdW-DF2's also tested for a magnet, and the other methods have spin only where it found one. Wavenumbers are with the slab held still, so by the reduced mass the stretch of a bond to one of its atoms is too low, by up to about half where that atom is much the lighter. Reactants and products are each at their lowest found, and apart, from runs that aren't among those timed here. Atoms count as bonded within 1.22 times the sum of their covalent radii plus 0.1 Å, and hollows of different stacking aren't told apart.", "search": "The learned potential PET-MAD began 18 scans and 40 guesses with the bonds half made, and refined the lowest, which it also tried at 24 other places. Another learned potential climbed from 32 copies of the lowest tops. DFT tried 2 of the lowest paths, and a lower one may exist. Moves between sites and conformers are taken to be faster than the step. One calculator jumped between all these structures, which is the likely cause of any warning on its trajectory's energy.", "known_errors": ["Against 15 barriers of small molecules on Ru, Rh, Ir and NiAl, derived from measurements (three are those of functionals that match molecular beams, one of them RPBE), the mean absolute error was 0.41 eV (46% of the mean size) in rev-vdW-DF2, 0.50 (55%) in r²SCAN+rVV10, 0.35 (39%) in optB88-vdW and 0.16 (18%) in RPBE. On average rev-vdW-DF2 put the 7 from the gas 0.56 eV (77%) too low, the 5 splittings on the surface 0.29 eV (31%) too low and the 3 recombinations 0.28 eV (22%) too high. In rev-vdW-DF2, 29 differences between them of over 0.2 eV (0.87 on average) were 58% off, and 86% had the right sign. So rev-vdW-DF2 missed our pass mark (0.2 eV and 25%, with differences under 50% off and 85% right in sign). RPBE met it. Trends between faces are barely tested. No measured case had a halogen, a precursor or a large ligand, or was on Mo or a silicide.", "In all 26 whole reactions that were checked against tabulated enthalpies (of metal halides, carbonyls and RuO₄), all four methods put the way from the gaseous precursor to the film too far uphill, by a mean 1.6 to 1.9 eV a molecule (47% to 57% of the mean size). Their spread doesn't show this error, and how it's shared among the steps is unknown.", "A random 162 steps were searched again on PET-MAD alone, about three times as hard and from another seed. In rev-vdW-DF2 its top was over 0.1 eV lower (about 14% of a typical barrier) in 24, and that much higher in 11. Only 10 of the lower ones were converged saddles that lead to the products, and those were at most 0.5 eV lower.", "As a test of the program alone, VASP made r²SCAN+rVV10 single points on the same structures for 1099 steps of smaller fragments without spin. Its barriers differed from our DFT code's by a mean 0.004 eV (0.6% of their mean size), and by at most 0.03."], "outcome": "The top is a saddle that was converged on DFT's forces, with a negative curvature along its mode. DFT relaxations from its two sides gave the structures before and after it. Those could stop at 0.05 eV/Å, so either may be a shelf and no true minimum.", "top_above_the_reactants_eV": {"rev-vdW-DF2": 3.11, "r²SCAN+rVV10": 3.18, "optB88-vdW": 3.04, "RPBE": 3.16, "range": "0.14 eV, 4% of their mean size (0.14 eV without RPBE)"}, "reaction_energy_eV": {"rev-vdW-DF2": 2.55, "r²SCAN+rVV10": 2.5, "optB88-vdW": 2.45, "RPBE": 2.52, "range": "0.10 eV, 4% of their mean size (0.10 eV without RPBE)", "signs": "agree"}, "rates": {"about": "By transition-state theory, at kT/h over the highest in free energy of the top and the two sides, with no tunnelling, diffusion or count of equivalent paths. Where two fragments meet, a constant is per site, and is to be multiplied by both coverages. The adsorbate's atoms vibrate harmonically on a rigid slab, with imaginary modes and those under 50 cm⁻¹ raised to that, which understates the entropy of what is loosely bound.", "°C": [200, 300, 400], "forward": {"rev-vdW-DF2_zero_point_change_to_the_top_eV": -0.03, "rev-vdW-DF2_prefactor_over_the_top_at_300_°C_per_s": "4.7e+12", "log10_rate_constant_per_s": {"rev-vdW-DF2": [-20.2, -14.4, -10.4], "r²SCAN+rVV10": [-20.9, -15.0, -10.8], "optB88-vdW": [-19.4, -13.8, -9.8], "RPBE": [-20.6, -14.8, -10.7], "range": [1.5, 1.2, 1.0], "range_without_RPBE": [1.5, 1.2, 1.0]}}, "backward": {"rev-vdW-DF2_zero_point_change_to_the_top_eV": -0.02, "rev-vdW-DF2_prefactor_over_the_top_at_300_°C_per_s": "2.9e+12", "log10_rate_constant_per_s": {"rev-vdW-DF2": [6.7, 7.7, 8.4], "r²SCAN+rVV10": [5.4, 6.6, 7.5], "optB88-vdW": [6.3, 7.4, 8.2], "RPBE": [5.8, 7.0, 7.8], "range": [1.3, 1.1, 0.9], "range_without_RPBE": [1.3, 1.1, 0.9]}}}, "in_rev-vdW-DF2": {"apart": {"HfHNF*": "Hf to 4 Hf and 1 N; F to 1 Hf; H to 1 Hf; N to 1 Hf", "HfHF*": "Hf to 4 Hf and 1 N; F to 1 Hf; H to 1 Hf", "N*": "N to 2 Hf"}, "along_the_path": {"before": {"eV_against_the_top_on_the_structures_mesh": -3.07, "parting_Hf1–N4_Å": 1.87, "bonded": "Hf to 4 Hf and 1 N; F to 1 Hf; H to 1 Hf; N to 1 Hf"}, "top": {"eV_against_the_top_on_the_structures_mesh": 0.0, "parting_Hf1–N4_Å": 2.86, "bonded": "Hf to 4 Hf and 1 N; F to 1 Hf; H to 1 Hf; N to 2 Hf"}, "after": {"eV_against_the_top_on_the_structures_mesh": -0.4, "parting_Hf1–N4_Å": 3.89, "bonded": "Hf to 4 Hf and 1 N; F to 1 Hf; H to 1 Hf; N to 2 Hf"}}, "at_the_top": {"bonds_to_the_slab_Å": {"Hf1–N(s)": [2.06], "Hf1–Hf(s)": [2.79, 3.1, 3.18, 3.45], "F2–Hf(s)": [2.25], "H3–Hf(s)": [2.01], "N4–Hf(s)": [2.04, 2.08]}, "own_bonds_Å": {"Hf1–F2": 2.07, "Hf1–H3": 1.99}, "bader_charge_e": -1.42, "bader_charges_e": {"Hf1": 1.41, "F2": -0.79, "H3": -0.63, "N4": -1.4}, "work_function_eV": {"clean": 2.87, "with_it": 3.42}, "d_band_centre_of_the_bonded_atoms_when_clean_eV": 1.44, "largest_move_of_a_slab_atom_Å": 0.51, "wavenumbers_cm-1": "67i 91 132 160 244 250 328 422 522 563 1100 1350", "structure_Å": "Hf1 0.00 0.00 2.03; F2 1.99 -0.55 2.20; H3 -1.65 1.11 1.93; N4 -2.06 -1.94 1.62; Hf(s) -1.80 1.40 -0.06; Hf(s) -0.76 -1.82 0.05; Hf(s) 1.31 2.41 -0.06; Hf(s) 2.33 -0.70 -0.02; N(s) 0.24 0.30 0.01; Hf(s) -3.54 -2.57 0.30"}}, "run_times": ["a search for a fragment's poses with the learned potential PET-MAD (84 atoms): 283 s on 16 vCPUs (Intel Xeon).", "a search for a step's saddles with the learned potential PET-MAD (84 atoms): 814 s on 16 vCPUs (Intel Xeon).", "rev-vdW-DF2 search for a saddle and its ends in our DFT code, with the learned potential PET-MAD choosing the steps, 2 runs (84 atoms): 1,110 to 2,410 s each on 16 vCPUs (Intel Xeon).", "rev-vdW-DF2 relaxation of a slab in our DFT code (80 atoms): 41 s on 16 vCPUs (AMD EPYC).", "rev-vdW-DF2 single point on a slab in our DFT code, with a search for lower electronic states, 3 runs (80 to 84 atoms): 50 to 641 s each on 16 vCPUs (AMD EPYC, Intel Xeon).", "r²SCAN+rVV10 single point on a slab in our DFT code, with a search for lower electronic states, 2 runs (80 to 84 atoms): 185 to 202 s each on 16 vCPUs (AMD EPYC).", "optB88-vdW single point on a slab in our DFT code, with a search for lower electronic states, 2 runs (80 to 84 atoms): 68 to 80 s each on 16 vCPUs (AMD EPYC).", "RPBE single point on a slab in our DFT code, with a search for lower electronic states, 2 runs (80 to 84 atoms): 60 to 82 s each on 16 vCPUs (AMD EPYC, Intel Xeon).", "searches for saddles and their ends with a learned potential, and not DFT (84 atoms): 14 s on one shared H100.", "rev-vdW-DF2 force constants of an adsorbate by finite differences in our DFT code (84 atoms): 885 s on 16 vCPUs (Intel Xeon)."]}